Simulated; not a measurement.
{"formula": "V3SnC", "space_group": "Cmcm", "property": "relaxed structure and formation energy", "method": {"name": "r²SCAN", "program": "dft", "known_error": "On magnetic metals in our tests, it missed measured formation enthalpies by 0.08 eV per atom and volumes by 2% on average. Its competing phases and elements may have used any of our builds. Put on one zero, their energies agreed within 0.13 meV per atom in nine of ten, but about one magnetic run in fifty ended in another state."}, "notes": ["A learned potential took the relaxation's first steps, and DFT finished it. No distortion of lower symmetry was looked for, except any that an order of spins or orbitals brings, so the crystal may be unstable against one.", "The values with spin–orbit coupling rest on a further run, with no atom moved and the spins started along c. All the others leave it out.", "The hull is built from a list of measured and predicted phases of these elements, in the same method. Most of those were relaxed by a learned potential and then loosely by DFT, which in a few left the potential's cell as it was.", "In our tests the cohesive energies of 22 transition metals missed by 0.4 eV per atom on average, and a compound carries its elements' errors in proportion.", "The states at the Fermi level are averaged over about 0.1 eV.", "A label such as V1 counts that element's sites, in the structure's order.", "Our list of phases has no other structure of this formula, so none was compared.", "r²SCAN puts grey tin, the reference for Sn, about 0.1 eV per atom too far below white tin, the metal (against the real difference in Mehl et al., arXiv:2010.07168). So a metal's formation energy can be about 0.1 eV too high for each Sn atom, as our fit to measured intermetallics also finds, with a wide scatter. That changes its energy above the hull only where elemental Sn is a competing phase."], "caution": "Some of these results are doubtful; see the notes after them.", "values": {"formation_energy_eV_per_atom": -0.336, "energy_above_hull_meV_per_atom": 59, "cohesive_energy_eV_per_atom": 5.31, "band_gap_eV": 0.0, "states_at_fermi_level_per_eV_per_atom": 0.39, "unenhanced_sommerfeld_coefficient_mJ_per_K2_per_mol_of_atoms": 0.91, "density_g_per_cm3": 6.86, "volume_Å3_per_atom": 13.73, "magnetic_order": "antiferromagnetic", "kind_of_order_is_decided_in_this_method": true, "net_moment_μB_per_formula_unit": 0.0, "formation_energy_with_spin_orbit_eV_per_atom": -0.336, "band_gap_with_spin_orbit_eV": 0.0, "states_at_fermi_level_with_spin_orbit_per_eV_per_atom": 0.39, "dimensions_of_bonding": 3, "is_polar": false, "nearest_neighbours_Å": {"V–C": 2.02, "V–Sn": 2.77}, "neighbours": {"V1": "2 C at 2.02 Å (166° apart), 10 V (4 at 2.71, 4 at 3.02 and 2 at 3.07 Å) and 3 Sn (2 at 2.86 and 1 at 3.15 Å)", "V2": "2 C at 2.03 Å (99° apart), 8 V at 2.64 to 3.26 Å and 3 Sn at 2.77 Å", "Sn": "9 V (6 at 2.77, 2 at 2.86 and 1 at 3.15 Å) and 2 Sn at 3.07 Å", "C": "6 V (2 at 2.02 and 4 at 2.03 Å) [CV₆ octahedron, angles 81 to 99°]"}, "lowest_mixture_of_other_formulas": [{"formula": "V2C", "space_group": "Pnma", "share_of_atoms": 0.6, "formation_energy_eV_per_atom": -0.572, "structure_is_by_analogy": true}, {"formula": "V2Sn", "space_group": "I4/mmm", "share_of_atoms": 0.3, "formation_energy_eV_per_atom": -0.17, "structure_is_from": "OQMD"}, {"formula": "Sn", "share_of_atoms": 0.1}], "energy_above_that_mixture_meV_per_atom": 59}, "structure": {"cell": {"a": 3.073, "b": 11.118, "c": 8.035}, "sites": [["V", "4c", 0, 0.0227, 0.25], ["V", "8f", 0, 0.3862, 0.0472], ["Sn", "4c", 0, 0.7393, 0.25], ["C", "4a", 0, 0, 0]], "relaxed_in": "r²SCAN", "before_relaxation": {"source": "a calculated one from the Alexandria database", "space_group": "Cmcm", "cell": {"a": 3.073, "b": 11.201, "c": 8.028}, "sites": [["V", "4c", 0, 0.025, 0.25], ["V", "8f", 0, 0.3876, 0.0477], ["Sn", "4c", 0, 0.7386, 0.25], ["C", "4a", 0, 0, 0]]}}, "notes_on_the_results": {"notes": ["The formation energy is relative to bcc V, grey Sn and graphite.", "The V₂C in the mixture lies 9 meV per atom below a measured form, which is in space group Pbcn (COD 1533881).", "The relaxed crystal is itself among the listed phases, one built by analogy with a form of V₃GeC.", "DFT often gives a metal weak moments that the real one lacks, so this one's may not be real."]}, "run_times": {"relaxation_and_ground_state": ["The learned potential PET-OMat, first guess at the structure, which DFT may not use (10 atoms): 10 s on 4 vCPUs (AMD EPYC).", "r²SCAN single point, 11 runs (10 atoms): from 10 s (288 k-points, light settings) to 46 s (288 k-points, spin-polarised, light settings) on 4 vCPUs (AMD EPYC), summing to 5.1 min.", "r²SCAN single point, 18 runs (spin-polarised): from 12 s to 23 s (both of those: 20 atoms, 144 k-points, light settings) on 16 vCPUs (AMD EPYC), summing to 5.0 min.", "r²SCAN relaxation, 5 runs (10 atoms, 288 k-points, spin-polarised): from 21 s (6 steps) to 36 s (7 steps) on 16 vCPUs (AMD EPYC), summing to 2.3 min.", "r²SCAN single point with band energies (10 atoms, 648 k-points, bands at 286 k-points, spin-polarised): 39 s on 16 vCPUs (AMD EPYC).", "r²SCAN single point with density of states (10 atoms, 144 k-points, 1,152-point k-mesh for the density of states, spin-polarised): 18 s on 16 vCPUs (AMD EPYC).", "r²SCAN+SOC single point with density of states (10 atoms, 144 k-points, 1,152-point k-mesh for the density of states): 73 s on 16 vCPUs (AMD EPYC).", "Together these used 2.9 vCPU-hours."]}}